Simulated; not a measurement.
{"material": "A free film of monoclinic (P2₁/c) HfO2 with (-111) faces, 6 layers of cations thick, at its crystal's own lattice, bare, doped with 1 × (1 Ce for Hf) in the cell", "series": ["A free film of monoclinic (P2₁/c) HfO2 with (-111) faces, 6 layers of cations thick, at its crystal's own lattice, bare, doped with 1 × (a dopant's neutral group) in the cell. What changes is the dopant.", "A free film of a compound in the phase monoclinic (P2₁/c) with (-111) faces, 6 layers of cations thick, at its crystal's own lattice, bare, doped with 1 × (1 Ce for the host's cation) in the cell. What changes is the compound.", "A free film of HfO2, 6 layers of cations thick, with 4 in each, at its crystal's own lattice, doped with 1 × (1 Ce for Hf) in the cell. What changes is the phase and its face."], "method": "Plane-wave PAW DFT in VASP 6.6.1, with static nuclei and a 600 eV cutoff, on a neutral periodic film of Hf23CeO48 with 14 Å of vacuum and a dipole correction. It was cut from the crystal's r²SCAN+rVV10 structure (indexed on a cell of 5.087, 5.183 and 5.249 Å at 90.0°, 99.3° and 90.0°), with a face of 6.693 × 7.262 Å at 63.7°. Energies are on a 1×2 k-mesh that is shifted off Γ. Levels are on a 2×2 one with Γ, which can miss a band's edge, and so are HSE06's energies, as differences from r²SCAN+rVV10's. One-shot HSE06 is HSE06's energy and levels on r²SCAN+rVV10's orbitals, without self-consistency. There is no vibrational energy, substrate or electrode. The cell has 24 cation sites, 4 in each layer, so the dopants aren't dilute. At each depth the learned potential PET-MAD, with an electrostatic term of ours, searched their sites and surroundings, from the undoped film's r²SCAN+rVV10 structure. The dopants stay in the named layers of cations, or for an anion beside them, and anything that only balances their charge may lie about a layer further. The middle is only 2 layers under a face's, so it isn't the bulk. It is both central layers, which dopants may share, so the sign of the vacuum's step there can depend on which the search took. r²SCAN+rVV10 relaxed the lowest few, with every atom free and steps from PET-MAD, and the other functionals' values are single points on the lowest that keeps the phase, or failing that the lowest. For the solution energy the undoped film takes up 1 cation of fluorite CeO2 and gives off 1 cation of monoclinic HfO2. By our own mark, a doped film keeps its phase if the bonds of the half of its cations that lie furthest from the dopants are, as vectors, within 0.16 Å of the undoped film's on average.", "known_errors": ["r²SCAN+rVV10's segregation energies, against 4 estimated from annealed surfaces (Y in ZrO2 and Al2O3, Ca in MgO and Mg in Al2O3): 143% off on average (our mark is 50%), and 3 are too large in size; 4 of 4 have the right sign. This missed our marks. Their trends across dopants, and the solution energies, are unchecked.", "The crystals' ionisation energies in HSE06, one-shot or self-consistent, against 9 from photoemission on oxides and GaN: 7% off on average (our mark is 10%), and 3 are too large in size; the changes between them are 71% off (mark 50%), and 24 of 27 go the right way. This missed our marks.", "A search with twice the effort, from another seed, found a lower form, by over 0.05 eV a cell, in 3 of 35 of the dopants' depths that keep their phase. The largest gain was 1.05 eV a cell, or 70% of their mean solution energy.", "In PBEsol, Quantum ESPRESSO's energies for each area differ from VASP's by 1.1% on average, in 82 of our bare films.", "On average over the 348 of our bare HfO2 films that had both, one-shot HSE06 differs from self-consistent HSE06 by 0.3% in the energy for each area, +0.05 eV (+0.6%) in the ionisation energy and +0.13 eV (+2.5%) in the gap.", "Another code, our DFT code, with its own PAW files, puts the polar, antipolar and tetragonal crystals' r²SCAN+rVV10 energies over the monoclinic's within 2.1 meV per cation of VASP's, and within 3.5%.", "A dopant's own empty level may be further off. One-shot gaps are wider than self-consistent ones by 10% in TiO2, 32% in CeO2, and within 5% of them in our other compounds that had both.", "A doped film often has several nearly tied forms, and which is lowest can change the vacuum's step by 1 eV, or as much as its whole size."], "thickness_at_the_crystal's_density_nm": 1.88, "segregation_energy_eV_per_Ce": {"about": "The film's energy with the dopants there, over that with them in its middle.", "in the top layer": {"r²SCAN+rVV10": -1.211, "r²SCAN": -1.218, "PBEsol": -1.092, "LDA": -1.108, "one-shot HSE06": -1.153, "methods_agree_on_the_sign": "yes"}, "in the second layer": {"r²SCAN+rVV10": -0.029, "r²SCAN": -0.04, "PBEsol": -0.027, "LDA": -0.01, "one-shot HSE06": -0.043, "methods_agree_on_the_sign": "too close to tell"}}, "about_the_edges": "Against the vacuum beside each face. The film's own edges are its last filled and first empty levels, wherever in the film they lie.", "the_undoped_film's_own_edges_eV": {"r²SCAN+rVV10": {"top": {"ionisation_energy": 6.85, "electron_affinity": 2.66}, "bottom": {"ionisation_energy": 6.85, "electron_affinity": 2.66}, "gap": 4.19}, "one-shot HSE06": {"top": {"ionisation_energy": 7.6, "electron_affinity": 2.2}, "bottom": {"ionisation_energy": 7.6, "electron_affinity": 2.19}, "gap": 5.4}}, "about_the_sites": "Coordinations are Hoppe's effective ones, with their weighted bond lengths, and charges are Bader's.", "with_the_dopants": {"in the top layer": {"search": "PET-MAD relaxed 178 starts, of which 0 left the phase, and r²SCAN+rVV10 relaxed 2. Of PET-MAD's starts, 4 came from the forms that like dopants or hosts take. The others ended +0.09 eV from this one.", "r²SCAN+rVV10_change_in_the_bonds_far_from_them_A": 0.01, "that_change_in_each_layer_from_the_top_A": [0.15, 0.03, 0.01, 0.01, 0.01, 0.0], "solution_energy_eV_per_Ce": {"r²SCAN+rVV10": -0.202, "r²SCAN": -0.207, "PBEsol": -0.174, "LDA": -0.218, "one-shot HSE06": -0.282, "methods_agree_on_the_sign": "yes"}, "change_from_the_undoped_film_in_the_top's_vacuum_over_the_bottom's_eV": {"r²SCAN+rVV10": -0.5, "r²SCAN": -0.5, "PBEsol": -0.48, "LDA": -0.49}, "the_film's_own_edges_eV": {"r²SCAN+rVV10": {"top": {"ionisation_energy": 6.34, "electron_affinity": 4.19}, "bottom": {"ionisation_energy": 6.85, "electron_affinity": 4.69}, "gap": 2.15}, "one-shot HSE06": {"top": {"ionisation_energy": 7.1, "electron_affinity": 2.26}, "bottom": {"ionisation_energy": 7.6, "electron_affinity": 2.76}, "gap": 4.84}}, "r²SCAN+rVV10_sites": [{"what": "Ce", "depth_under_the_top_layer_A": -0.58, "coordination": 5.2, "bond_A": 2.224, "bader_charge_e": 2.37}]}, "in the second layer": {"search": "PET-MAD relaxed 180 starts, of which 0 left the phase, and r²SCAN+rVV10 relaxed 3. Of PET-MAD's starts, 6 came from the forms that like dopants or hosts take. The others ended +0.06 and +0.11 eV from this one.", "r²SCAN+rVV10_change_in_the_bonds_far_from_them_A": 0.01, "that_change_in_each_layer_from_the_top_A": [0.04, 0.11, 0.04, 0.01, 0.0, 0.01], "solution_energy_eV_per_Ce": {"r²SCAN+rVV10": 0.98, "r²SCAN": 0.971, "PBEsol": 0.891, "LDA": 0.881, "one-shot HSE06": 0.828, "methods_agree_on_the_sign": "yes"}, "change_from_the_undoped_film_in_the_top's_vacuum_over_the_bottom's_eV": {"r²SCAN+rVV10": 0.0, "r²SCAN": 0.0, "PBEsol": 0.0, "LDA": 0.0}, "the_film's_own_edges_eV": {"r²SCAN+rVV10": {"top": {"ionisation_energy": 6.84, "electron_affinity": 5.0}, "bottom": {"ionisation_energy": 6.84, "electron_affinity": 5.0}, "gap": 1.84}, "one-shot HSE06": {"top": {"ionisation_energy": 7.59, "electron_affinity": 3.08}, "bottom": {"ionisation_energy": 7.6, "electron_affinity": 3.09}, "gap": 4.51}}, "r²SCAN+rVV10_sites": [{"what": "Ce", "depth_under_the_top_layer_A": 3.29, "coordination": 6.7, "bond_A": 2.242, "bader_charge_e": 2.39}]}, "in the middle": {"search": "PET-MAD relaxed 181 starts, of which 0 left the phase, and r²SCAN+rVV10 relaxed 2. Of PET-MAD's starts, 7 came from the forms that like dopants or hosts take. The others ended +0.03 eV from this one.", "r²SCAN+rVV10_change_in_the_bonds_far_from_them_A": 0.01, "that_change_in_each_layer_from_the_top_A": [0.0, 0.01, 0.04, 0.11, 0.03, 0.01], "solution_energy_eV_per_Ce": {"r²SCAN+rVV10": 1.009, "r²SCAN": 1.01, "PBEsol": 0.918, "LDA": 0.891, "one-shot HSE06": 0.871, "methods_agree_on_the_sign": "yes"}, "change_from_the_undoped_film_in_the_top's_vacuum_over_the_bottom's_eV": {"r²SCAN+rVV10": -0.04, "r²SCAN": -0.04, "PBEsol": -0.04, "LDA": -0.04}, "the_film's_own_edges_eV": {"r²SCAN+rVV10": {"top": {"ionisation_energy": 6.78, "electron_affinity": 5.03}, "bottom": {"ionisation_energy": 6.82, "electron_affinity": 5.06}, "gap": 1.75}, "one-shot HSE06": {"top": {"ionisation_energy": 7.54, "electron_affinity": 3.09}, "bottom": {"ionisation_energy": 7.57, "electron_affinity": 3.12}, "gap": 4.45}}, "r²SCAN+rVV10_sites": [{"what": "Ce", "depth_under_the_top_layer_A": 9.38, "coordination": 6.7, "bond_A": 2.241, "bader_charge_e": 2.39}]}}, "r²SCAN+rVV10_structure_with_the_dopants_in_the_top_layer": {"cell_A": [[6.693, 0.0, 0.0], [3.221, 6.509, 0.0], [0.0, 0.0, 32.3]], "fractional_positions": {"O": "0.4961 0.8572 0.7826; 0.8337 0.9906 0.7679; 0.3942 0.4650 0.7666; 0.0776 0.1735 0.7579; 0.8125 0.5238 0.7431; 0.4936 0.1638 0.7184; 0.0474 0.6864 0.7148; 0.4160 0.8154 0.7043; 0.7961 0.2274 0.6840; 0.1503 0.3424 0.6718; 0.7114 0.8700 0.6640; 0.3933 0.5150 0.6519; 0.1166 0.8925 0.6383; 0.7993 0.5374 0.6247; 0.3560 0.0649 0.6179; 0.7186 0.1857 0.6063; 0.0996 0.5881 0.5860; 0.4562 0.7128 0.5744; 0.0157 0.2375 0.5675; 0.6981 0.8850 0.5545; 0.4211 0.2597 0.5406; 0.1037 0.9068 0.5272; 0.6622 0.4322 0.5207; 0.0181 0.5565 0.5093; 0.4046 0.9560 0.4886; 0.7605 0.0805 0.4770; 0.3192 0.6055 0.4706; 0.0017 0.2527 0.4572; 0.7250 0.6275 0.4433; 0.4075 0.2751 0.4302; 0.9665 0.7994 0.4234; 0.3235 0.9242 0.4119; 0.7046 0.3278 0.3912; 0.0668 0.4470 0.3800; 0.6225 0.9757 0.3732; 0.3080 0.6196 0.3602; 0.0290 0.9981 0.3465; 0.7155 0.6444 0.3328; 0.2698 0.1705 0.3257; 0.6284 0.2825 0.3140; 0.0185 0.6928 0.2946; 0.3703 0.8230 0.2839; 0.9246 0.3489 0.2774; 0.6010 0.9927 0.2539; 0.3335 0.3554 0.2454; 0.0335 0.0215 0.2346; 0.5671 0.5351 0.2310; 0.9459 0.6657 0.2174", "Ce": "0.2256 0.8294 0.7618", "Hf": "0.7265 0.2800 0.7445; 0.1717 0.3810 0.7355; 0.6930 0.8356 0.7333; 0.5155 0.2021 0.6545; 0.0364 0.6558 0.6479; 0.4718 0.7552 0.6430; 0.9964 0.2028 0.6335; 0.8174 0.5736 0.5585; 0.3436 0.0198 0.5501; 0.7763 0.1236 0.5444; 0.3002 0.5716 0.5370; 0.1231 0.9407 0.4607; 0.6467 0.3889 0.4531; 0.0794 0.4921 0.4479; 0.6044 0.9389 0.4394; 0.4255 0.3096 0.3643; 0.9511 0.7582 0.3558; 0.3881 0.8555 0.3496; 0.9060 0.3120 0.3425; 0.2483 0.1276 0.2622; 0.7385 0.6771 0.2617; 0.6876 0.2364 0.2533; 0.2015 0.6797 0.2449"}}, "run_times": ["a crystal's r²SCAN+rVV10 relaxation in VASP, with steps from PET-MAD, 2 runs (12 atoms): 352 to 473 s each on 16 vCPUs (AMD EPYC).", "a search of the faces with the learned potential PET-MAD, 2 runs (72 atoms): 205 to 261 s each on 16 vCPUs (AMD EPYC).", "a film's r²SCAN+rVV10 relaxation in VASP, with steps from PET-MAD, 8 runs (72 atoms): 1,065 to 2,362 s each on 16 vCPUs (AMD EPYC, Intel Xeon).", "a search of the dopants' sites with the learned potential PET-MAD, 6 runs (72 atoms): 130 to 196 s each on 32 vCPUs (AMD EPYC, Intel Xeon).", "a search of the dopants' sites with the learned potential PET-MAD, 5 runs (72 atoms): 26 to 116 s each on 8 vCPUs (AMD EPYC, Intel Xeon).", "a film's single points in VASP, in r²SCAN+rVV10, r²SCAN, PBEsol and the LDA, with Bader's charges by critic2, 4 runs (72 atoms): 1,076 to 2,976 s each on 16 vCPUs (AMD EPYC, Intel Xeon).", "a film's one-shot HSE06 single point in VASP, after one in r²SCAN+rVV10, 4 runs (72 atoms): 1,292 to 1,855 s each on 32 vCPUs (AMD EPYC, Intel Xeon).", "a crystal's single points in VASP, in r²SCAN+rVV10, r²SCAN, PBEsol and the LDA, with Bader's charges by critic2 (12 atoms): 213 s on 8 vCPUs (AMD EPYC).", "a crystal's one-shot HSE06 single point in VASP, after one in r²SCAN+rVV10, 3 runs (12 atoms): 135 to 283 s each on 8 vCPUs (AMD EPYC).", "a crystal's single points in VASP, in r²SCAN+rVV10, r²SCAN, PBEsol and the LDA, with Bader's charges by critic2, 2 runs (12 atoms): 176 to 230 s each on 16 vCPUs (AMD EPYC)."]}